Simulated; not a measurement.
{"step": "cyclo[CH(SiH3)CHCHCHCH]* → (Cp)* + SiH3*", "abbreviations": {"Cp": "cyclopentadienyl, C5H5"}, "face": "NiSi(010)", "about": "Part of a network of reactions for the thermal atomic layer deposition of NiSi on itself. The slab was cut from the crystal at rev-vdW-DF2's lattice (a = 5.156, b = 3.364, c = 5.600 Å), and is 6.7 Å thick, with its lowest 40% of atoms held and Ni and Si outermost. In rev-vdW-DF2 its surface energy is 16% above that of the lowest face that was tried, (111), at chemical potentials midway between those of the film's equilibria with its two neighbouring solids. In rev-vdW-DF2's tests of this slab with Cl, CO and an adatom, a finer k-mesh than the energies' moved an energy of adsorption by up to 0.01 eV (0.9%), a wider cell (where the site was the same) by 0.05 eV (3.9%), and more held layers by 0.03 eV (2.3%), where the percentages are of those energies' mean size. Large adsorbates in the wide cell also shift the top atoms sideways, by up to 0.5 Å, which those tests don't cover. ", "method": "Plane-wave PAW DFT in our DFT code. rev-vdW-DF2 made the structures and vibrations, from starts that learned potentials proposed, and r²SCAN+rVV10, optB88-vdW and RPBE are single points on those structures. optB88-vdW is close kin to rev-vdW-DF2, so their agreement shows little, and RPBE has no dispersion, so it binds large fragments too weakly. A star marks what is adsorbed. Each fragment is alone in its cell on a clean face, where a film that grows is crowded and rough. Energies are electronic, with no zero-point energy unless they say so. The slab is Ni40Si40, with its lowest 32 atoms held, in a cell of 1.16 nm² by 22.5 Å, with a dipole correction. Its k-mesh is 2×2 shifted for structures and 3×3 shifted for energies, which are extrapolated from a Gaussian smearing of 0.2 eV. Each energy had a search for lower electronic states. rev-vdW-DF2's also tested for a magnet, and the other methods have spin only where it found one. Wavenumbers are with the slab held still, so by the reduced mass the stretch of a bond to one of its atoms is too low, by up to about half where that atom is much the lighter. Reactants and products are each at their lowest found, and apart, from runs that aren't among those timed here. For a metal complex that any cycle doses, a whole silane, H2, O2, O3 and N2O, that is only among the forms in which it lands from the gas. Free molecules and solids were relaxed in rev-vdW-DF2 too, in cells and meshes of their own, and each method has one cutoff for them and the slab. Atoms count as bonded within 1.22 times the sum of their covalent radii plus 0.1 Å, and hollows of different stacking aren't told apart.", "search": "The learned potential PET-MAD began 18 scans and 40 guesses with the bonds half made, and refined the lowest, which it also tried at 24 other places. Another learned potential climbed from 32 copies of the lowest tops. DFT tried 1 of the lowest paths, and a lower one may exist. Moves between sites and conformers are taken to be faster than the step. One calculator jumped between all these structures, which is the likely cause of any warning on its trajectory's energy.", "known_errors": ["Against 15 barriers of small molecules on Ru, Rh, Ir and NiAl, derived from measurements (three are those of functionals that match molecular beams, one of them RPBE), the mean absolute error was 0.41 eV (46% of the mean size) in rev-vdW-DF2, 0.50 (55%) in r²SCAN+rVV10, 0.35 (39%) in optB88-vdW and 0.16 (18%) in RPBE. On average rev-vdW-DF2 put the 7 from the gas 0.56 eV (77%) too low, the 5 splittings on the surface 0.29 eV (31%) too low and the 3 recombinations 0.28 eV (22%) too high. In rev-vdW-DF2, 29 differences between them of over 0.2 eV (0.87 on average) were 58% off, and 86% had the right sign. So rev-vdW-DF2 missed our pass mark (0.2 eV and 25%, with differences under 50% off and 85% right in sign). RPBE met it. Trends between faces are barely tested. No measured case had a halogen, a precursor or a large ligand, or was on Mo or a silicide.", "A random 162 steps were searched again on PET-MAD alone, about three times as hard and from another seed. In rev-vdW-DF2 its top was over 0.1 eV lower (about 14% of a typical barrier) in 24, and that much higher in 11. Only 10 of the lower ones were converged saddles that lead to the products, and those were at most 0.5 eV lower.", "As a test of the program alone, VASP made r²SCAN+rVV10 single points on the same structures for 1099 steps of smaller fragments without spin. Its barriers differed from our DFT code's by a mean 0.004 eV (0.6% of their mean size), and by at most 0.03."], "outcome": "The top is a saddle that was converged on DFT's forces, with a negative curvature along its mode. DFT relaxations from its two sides gave the structures before and after it. Those could stop at 0.05 eV/Å, so either may be a shelf and no true minimum.", "top_above_the_reactants_eV": {"rev-vdW-DF2": 1.34, "r²SCAN+rVV10": 1.47, "optB88-vdW": 1.32, "RPBE": 1.27, "range": "0.20 eV, 15% of their mean size (0.15 eV without RPBE)"}, "top_above_the_free_molecule_eV": {"rev-vdW-DF2": -1.34, "r²SCAN+rVV10": -1.72, "optB88-vdW": -1.14, "RPBE": 0.23, "range": "1.95 eV, 176% of their mean size (0.58 eV without RPBE)", "signs": "differ, but only by RPBE's"}, "reaction_energy_eV": {"rev-vdW-DF2": 0.0, "r²SCAN+rVV10": -0.02, "optB88-vdW": -0.05, "RPBE": -0.2, "range": "0.20 eV, of values near zero (0.05 eV without RPBE)", "signs": "too near zero to tell"}, "rates": {"about": "By transition-state theory, at kT/h over the highest in free energy of the top and the two sides, with no tunnelling, diffusion or count of equivalent paths. Where two fragments meet, a constant is per site, and is to be multiplied by both coverages. The adsorbate's atoms vibrate harmonically on a rigid slab, with imaginary modes and those under 50 cm⁻¹ raised to that, which understates the entropy of what is loosely bound.", "°C": [200, 300, 400], "forward": {"rev-vdW-DF2_zero_point_change_to_the_top_eV": -0.1, "rev-vdW-DF2_prefactor_over_the_top_at_300_°C_per_s": "2.7e+13", "log10_rate_constant_per_s": {"rev-vdW-DF2": [0.1, 2.5, 4.2], "r²SCAN+rVV10": [-1.3, 1.4, 3.3], "optB88-vdW": [0.3, 2.7, 4.3], "RPBE": [0.9, 3.2, 4.8], "range": [2.2, 1.8, 1.5], "range_without_RPBE": [1.6, 1.3, 1.0]}}, "backward": {"rev-vdW-DF2_zero_point_change_to_the_top_eV": -0.09, "rev-vdW-DF2_prefactor_over_the_top_at_300_°C_per_s": "6.6e+12", "log10_rate_constant_per_s": {"rev-vdW-DF2": [-0.7, 1.7, 3.4], "r²SCAN+rVV10": [-2.2, 0.4, 2.3], "optB88-vdW": [-1.0, 1.5, 3.2], "RPBE": [-2.0, 0.7, 2.5], "range": [1.5, 1.3, 1.1], "range_without_RPBE": [1.5, 1.3, 1.1]}}, "from_the_gas": {"about": "Of an ideal gas that is trapped at every collision, and then either leaves or takes this step, on 15 sites a nm².", "collisions_per_site_and_s_at_10_Pa": [8200.0, 7500.0, 6900.0], "log10_chance_per_collision": {"rev-vdW-DF2": [0.0, 0.0, 0.0], "r²SCAN+rVV10": [0.0, 0.0, 0.0], "optB88-vdW": [0.0, 0.0, 0.0], "RPBE": [-8.4, -8.0, -7.7], "range": [8.4, 8.0, 7.7], "range_without_RPBE": [0.0, 0.0, 0.0]}}}, "in_rev-vdW-DF2": {"apart": {"cyclo[CH(SiH3)CHCHCHCH]*": "Si to 2 Ni; H to 1 Ni (×2); C to 1 Si (×2); C to 1 Ni (×2)", "(Cp)*": "C to 1 Si (×3); C to 1 Ni (×2)", "SiH3*": "Si to 1 Ni and 1 Si; H to 1 Ni"}, "along_the_path": {"before": {"eV_against_the_top_on_the_structures_mesh": -1.05, "parting_Si1–C5_Å": 1.93, "bonded": "Si to 2 Ni; H to 1 Ni (×2); C to 1 Si (×2); C to 1 Ni (×2)"}, "top": {"eV_against_the_top_on_the_structures_mesh": 0.0, "parting_Si1–C5_Å": 2.73, "bonded": "Si to 2 Ni and 1 Si; H to 1 Ni (×2); C to 1 Si (×2); C to 1 Ni"}, "after": {"eV_against_the_top_on_the_structures_mesh": -0.53, "parting_Si1–C5_Å": 3.75, "bonded": "Si to 2 Ni and 1 Si; H to 1 Ni (×2); C to 1 Si (×2); C to 1 Ni"}}, "at_the_top": {"bonds_to_the_slab_Å": {"Si1–Ni(s)": [2.19, 2.36], "Si1–Si(s)": [2.6], "H2–Ni(s)": [1.57], "H4–Ni(s)": [1.75], "C7–Si(s)": [1.98], "C9–Si(s)": [1.95], "C11–Ni(s)": [2.15]}, "own_bonds_Å": {"Si1–H2": 1.77, "Si1–H3": 1.49, "Si1–H4": 1.61, "C5–C7": 1.49, "C7–C9": 1.56, "C9–C11": 1.54, "C5–C13": 1.39, "C11–C13": 1.43}, "bader_charge_e": -1.14, "bader_charges_e": {"Si1": 1.69, "C5": -0.15, "C7": -0.54, "C9": -0.6, "C11": -0.14, "C13": -0.03}, "work_function_eV": {"clean": 5.01, "with_it": 4.35}, "d_band_centre_of_the_bonded_atoms_when_clean_eV": -1.77, "largest_move_of_a_slab_atom_Å": 0.22, "wavenumbers_cm-1": "251i 115 165 181 219 238 302 315 378 395 466 487 573 583 627 640 724 762 788 807 872 894 934 968 971 987 1036 1045 1102 1132 1192 1247 1323 1404 1540 1618 2148 2829 2993 3040 3082 3099", "structure_Å": "Si1 0.00 0.00 1.83; H2 -0.70 1.53 1.28; H3 -0.72 -0.15 3.13; H4 1.05 -1.22 1.78; C5 1.79 1.86 2.71; H6 1.81 1.07 3.46; C7 2.86 2.10 1.69; H8 3.78 1.51 1.80; C9 3.02 3.64 1.67; H10 3.61 3.96 2.56; C11 1.54 4.02 1.88; H12 1.28 5.06 2.07; C13 1.01 3.01 2.75; H14 0.09 3.13 3.33; Si(s) -1.74 -0.78 0.06; Ni(s) -0.16 1.01 -0.10; Ni(s) 0.53 -1.56 0.13; Si(s) 2.00 1.89 -0.07; Si(s) 3.96 4.35 0.11; Ni(s) 0.47 3.63 0.06"}}, "doubts": ["Some of these results are doubtful; see the notes after them."], "notes_on_the_results": {"doubts": ["SiH3* has a pose 0.10 eV lower in rev-vdW-DF2 that counts as broken, though its Si–H distance is only 2.08 Å, so its energy depends on where a bond is taken to end."]}, "run_times": ["a search for a fragment's poses with the learned potential PET-MAD (94 atoms): 1,036 s on 16 vCPUs (Intel Xeon).", "a search for a step's saddles with the learned potential PET-MAD (94 atoms): 1,697 s on 16 vCPUs (AMD EPYC).", "rev-vdW-DF2 search for a saddle and its ends in our DFT code, with the learned potential PET-MAD choosing the steps (94 atoms): 393 s on 16 vCPUs (AMD EPYC).", "rev-vdW-DF2 relaxation of a slab in our DFT code (80 atoms): 40 s on 16 vCPUs (Intel Xeon).", "rev-vdW-DF2 single point on a slab in our DFT code, with a search for lower electronic states, 3 runs (80 to 94 atoms): 25 to 358 s each on 16 vCPUs (AMD EPYC, Intel Xeon).", "r²SCAN+rVV10 single point on a slab in our DFT code, with a search for lower electronic states, 2 runs (80 to 94 atoms): 173 to 243 s each on 16 vCPUs (Intel Xeon).", "optB88-vdW single point on a slab in our DFT code, with a search for lower electronic states, 2 runs (80 to 94 atoms): 48 to 82 s each on 16 vCPUs (AMD EPYC, Intel Xeon).", "RPBE single point on a slab in our DFT code, with a search for lower electronic states, 2 runs (80 to 94 atoms): 28 to 48 s each on 16 vCPUs (AMD EPYC, Intel Xeon).", "searches for saddles and their ends with a learned potential, and not DFT (94 atoms): 29 s on one shared H100.", "rev-vdW-DF2 force constants of an adsorbate by finite differences in our DFT code, 3 runs (94 atoms): 316 to 387 s each on 16 vCPUs (AMD EPYC, Intel Xeon)."]}